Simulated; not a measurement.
{"formula": "MgAlF6", "space_group": "Fm-3m", "property": "magnetic ordering temperature, exchange couplings and magnons", "method": {"name": "r²SCAN linear response, with a classical Monte Carlo", "program": "The DFT code and UppASD 6.0.2"}, "notes": ["These values belong to the calculated collinear order, which may well not be the real one, and another order would have others.", "The spins are turned slightly, with all the electrons free to relax, and the energy is mapped on E = −Σ J e·e over pairs of unit vectors, so a positive J favours parallel spins.", "The Curie–Weiss temperature is much rougher than an ordering temperature, and can have the wrong sign where couplings compete.", "A coupling's neighbours are the number of such pairs that an atom of its first site has, on average.", "The remaining notes are on the crystal's structure and ground state.", "r²SCAN can give a metal moments that are too large, or that the real one lacks, and can choose the wrong order."], "caution": "Some of these results are doubtful; see the notes after them.", "structure": {"cell": {"a": 7.504}, "sites": [["Mg", "4a", 0, 0, 0], ["Al", "4b", 0.5, 0.5, 0.5], ["F", "24e", 0.2615, 0, 0]], "relaxed_in": "r²SCAN", "starting_structure": "a calculated one from the Alexandria database"}, "values": {"curie_temperature_K": 124, "mean_field_temperature_K": 188, "curie_weiss_temperature_K": 188, "model_keeps_the_order": true, "magnon_bandwidth_meV": 881, "spin_wave_stiffness_meV_Å2": 510, "exchange_stiffness_pJ_per_m": 1.9, "mean_spins_with_what_they_induce_μB": {"F": 0.17}, "chief_couplings": [{"pair": "F–F", "distance_Å": 2.53, "neighbours": 4, "J_meV": 6.2}, {"pair": "F–F", "distance_Å": 2.77, "neighbours": 4, "J_meV": 4.1}, {"pair": "F–F", "distance_Å": 3.58, "neighbours": 1, "J_meV": 8.7}, {"pair": "F–F", "distance_Å": 3.76, "neighbours": 4, "J_meV": 1.4}, {"pair": "F–F", "distance_Å": 3.92, "neighbours": 1, "J_meV": 0.9}, {"pair": "F–F", "distance_Å": 4.6, "neighbours": 16, "J_meV": -1.1}, {"pair": "F–F", "distance_Å": 5.31, "neighbours": 8, "J_meV": 1.3}, {"pair": "F–F", "distance_Å": 5.31, "neighbours": 4, "J_meV": 0.4}]}, "ground_state": {"method": "r²SCAN", "program": "dft", "energy_above_hull_meV_per_atom": 119, "magnetic_order": "ferromagnetic"}, "notes_on_the_results": {"notes": ["No d or f shell in it has a moment of over 0.25 μB, so the model takes the atoms with the largest moments for its spins. Such moments needn't act as rigid spins, so its temperatures may be far off.", "An oxide or a halide without a gap is often a false metal, whose couplings can be far from the real crystal's.", "In this calculation it is a metal.", "All of one atom's couplings add up to: F +48.7 meV. The model fades them out between 12 and 24 Å, and each sum is of the faded ones, though the chief couplings are given whole.", "In the model this order is stable against every small turn, so no spiral, canting or other order lies lower.", "Moments this small change their size as they turn, which the model leaves out, so the temperatures may be wrong by a factor of two or more. Couplings that oppose this order cancel 33% of those that favour it. The Monte Carlo's figure is sensitive to errors in that share.", "The magnons are from linear spin-wave theory without anisotropy. The higher magnons would be broadened by the electrons' spin flips. The model holds these small moments at a fixed size, so its magnons may be far off.", "The response is on a k-mesh of 1,024 points, with a smearing of 0.1 eV.", "A metal's distant couplings converge slowly. In our test on 142 metals of up to 16 atoms, by the force theorem, a k-mesh 1.5 times as fine, with the couplings faded out by 36 Å, changed the mean-field temperature by a median 1%. It changed those stiffnesses and magnon speeds that we would give as values by a median 3%, and one in ten by over 14%, and it reversed the order's stability against small turns in 9 of the metals.", "The remaining notes are on the crystal's structure and ground state.", "The crystal's carriers and moments are those of holes in its anions' p bands. A functional without exact exchange spreads such holes too far, and so can a hybrid on the same symmetric structure. A real crystal would probably trap them, on single anions or in bonds between two, and not be a magnetic metal."]}, "run_times": {"this_property": ["r²SCAN single point (8 atoms, 5×5×5 k-mesh, spin-polarised, light settings): 5 s on 4 vCPUs (AMD EPYC).", "r²SCAN single point with exchange couplings (8 atoms, 1,024 k-points, spin-polarised): 3.4 min on 4 vCPUs (Intel Xeon).", "UppASD, classical Heisenberg Monte Carlo temperature scan with the model's ground state and spin waves (6 spins and 9,816 couplings per cell, supercells of some thousands of spins): 6.3 min on 4 vCPUs (AMD EPYC).", "Together these used 39 vCPU-minutes."]}}